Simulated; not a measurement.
{"formula": "Ag3(PO4)2", "space_group": "P-1", "property": "magnetic ground state among collinear orders", "method": {"name": "r²SCAN", "program": "dft", "known_error": "On oxides and halides that come out as metals without a U in our tests, it told rightly whether a magnet has a net moment or is an antiferromagnet in 25 of 44, and gave moments to 32 of 38 that have no magnetic order. Its competing phases and elements may have used any of our builds. Put on one zero, their energies agreed within 0.13 meV per atom in nine of ten, but about one magnetic run in fifty ended in another state."}, "notes": ["The moments are spins alone, and a site's is that within a sphere whose radius is about 0.4 of its atom's shortest bond.", "A label such as Ag1 counts that element's sites, in the structure's order.", "Without a U, r²SCAN can turn an insulating oxide or halide with moments into a metal.", "r²SCAN can give a metal moments that are too large, or that the real one lacks, and can choose the wrong order."], "caution": "Some of these results are doubtful; see the notes after them.", "structure": {"cell": {"a": 4.988, "b": 5.794, "c": 6.541, "alpha": 75.61, "beta": 85.4, "gamma": 68.77}, "sites": [["Ag", "1a", 0, 0, 0], ["Ag", "2i", 0.2953, 0.2545, 0.3114], ["P", "2i", 0.3688, 0.337, 0.7815], ["O", "2i", 0.1933, 0.6094, 0.677], ["O", "2i", 0.239, 0.2332, -0.003], ["O", "2i", 0.3273, 0.675, 0.1716], ["O", "2i", 0.3719, 0.1512, 0.6449]], "relaxed_in": "r²SCAN", "starting_structure": "a calculated one from the Open Quantum Materials Database"}, "values": {"magnetic_order": "antiferromagnetic", "kind_of_order_is_decided_in_this_method": false, "net_moment_μB_per_formula_unit": 0.0, "site_moments_μB": {"Ag1": [0.34, -0.34], "Ag2": [0.35, -0.35], "O1": [0.05, -0.05], "O3": [0.05, -0.05]}, "list_of_orders": [{"order": "parallel spins (0.3 μB on only 2/3 of the Ag)", "energy_meV_per_magnetic_atom": 0}, {"order": "the ground state's order (spins opposed in all of the Ag2–Ag2 pairs at 3.46 Å, all of the Ag1–Ag2 pairs at 3.50 Å, all of the Ag2–Ag2 pairs at 4.34 Å and none at 4.90 Å)", "energy_meV_per_magnetic_atom": 6.8}, {"order": "spins opposed in none of the Ag2–Ag2 pairs at 3.46 Å, none at 4.34 Å and all at 4.90 Å (0.3 μB on only 2/3 of the Ag)", "energy_meV_per_magnetic_atom": 7.2}]}, "ground_state": {"method": "r²SCAN", "program": "dft", "energy_above_hull_meV_per_atom": 24}, "notes_on_the_results": {"notes": ["By their coarse meshes of k-points, the list's energies can be several meV off.", "The magnetic order is undecided, since the lowest states are too close to rank with confidence. One of them has a net moment of 1.0 μB per formula unit, and the values are for another. Spins are opposed in all of the Ag2–Ag2 pairs at 3.43 Å and in all of the Ag1–Ag2 pairs at 3.47 Å. The spins form alternating (001) layers, 2.0 to 2.4 Å apart.", "This is the lowest state found from 11 collinear starts. The list's distances and energies, per Ag, are from rougher runs with fewer k-points, on the structure relaxed from parallel spins. With the two compared states relaxed and with the full k-points, this state lies 1.5 meV per Ag below parallel spins. The list leaves out further states, from +9.9 up."]}}